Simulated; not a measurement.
{"material": "VRh₃ on α-Ga₂O₃(11-20)", "family": "contacts to zinc oxide and gallium oxide", "design": {"semiconductor": "alpha-Ga2O3", "face": "(11-20)", "contact": "VRh3"}, "name": "VRh₃ on α-Ga₂O₃(11-20)", "semiconductor": "alpha-Ga2O3", "semiconductor_face": "(11-20)", "contact": "VRh3", "contact_structure": "relaxed from COD 1523066", "contact_space_group": "Pm-3m", "spin": "none, so any magnetic order is left out", "terminating_element": null, "segregated_element": null, "method": "Periodic cells of alternating semiconductor and contact, each with two interfaces and its own orientation of the contact, which takes the strain. The learned potential PET-MAD chose each cell's endings and arrangement. Our DFT code then relaxed all but the semiconductor's middle in r²SCAN (PAW, 480 eV). A barrier joins r²SCAN's Fermi level to the bulk's HSE06 band edges through the electrostatic potential in that middle, with spin–orbit coupling in the valence edge. It and the interface energy are means of the cell's two interfaces. The interface energy is against the bulk semiconductor and the strained contact, whose strain energy is the learned potential's, at the chemical potentials given, which are in the middle of any range that is left free, and against the pure element for any added atoms. That with no reservoir has each cell at the potentials that favour it least, of those that the two crystals allow. A relaxation has settled once its forces are under 0.12 eV/Å and the next step promises under 0.03 eV, or once they are under 0.35 eV/Å and two steps have gained under 0.03 eV.", "check_against_measurements": {"summary": "This method failed its comparison with measurements on such contacts. Against published electron barriers of 28 contacts on ZnO and β-Ga₂O₃, it was 0.57 eV off (root mean square), and 0.28 eV too low on average. The difference between two contacts was 0.75 eV off, which is worse than the 0.25 eV of predicting none, as it makes barriers vary with the metal far more than measured ones do. Compounds and interface energies are unchecked. That comparison came before the search was made to favour stoichiometric faces, and a rerun of most of its cases was still worse than predicting none. The calculated gaps of ZnO and β-Ga₂O₃ are only 2.50 and 4.19 eV, against a measured 3.35 (as quoted in Allen's thesis, University of Canterbury, 2008) and 4.88 (as quoted by Mock et al., Physical Review B 96, 245205, 2017), so hole barriers are probably too low. So these values are this method's, and aren't known to be a real contact's.", "properties": {}}, "notes": ["with one cell, the barrier is that of the arrangement found, and another search could give a different one", "every interface is clean and at 0 K; the search lets the outer 3 to 4 Å of each crystal mix, which for a reactive metal can take up most or all of the contact, as that may be only 11 Å thick", "the search is short and can miss the lowest arrangement, and the barriers have no image lowering or band bending", "the k-mesh is shifted to leave out the zone's centre, so states at a band's very edge aren't sampled; a negative barrier means that the Fermi level lies in the band, and its size is rough", "VASP supplied the band edges' small steps from the k-mesh to the true extrema, and the spin–orbit shift", "in choosing the cells, any more or less O than a stoichiometric face has was priced at whichever end of the semiconductor's range of chemical potentials favours it least"], "electron_barrier_eV": 0.69, "hole_barrier_eV": 3.94, "hse06_band_gap_eV": 4.62, "interface_energy_J_per_m2": 1.04, "interface_energy_with_no_reservoir_J_per_m2": 2.57, "values_are": "means over the cells", "cells_without_a_result": 0, "barrier_standard_error_eV": 0.27, "barrier_standard_error_is": "from the 0.27 eV by which such a contact's cells usually scatter", "chemical_potentials_against_the_elements_eV": {"Ga": -2.59, "O": -1.72, "V": -0.83, "Rh": -0.28}, "cells": [{"contact_face": "(110)", "contact_strains_percent": [2.8, -6.6], "area_angstrom2": 38.7, "formula": "Ga32O51Rh31V13", "electron_barrier_eV": 0.69, "hole_barrier_eV": 3.94, "interface_energy_J_per_m2": 1.04, "rough_electron_barriers_at_the_semiconductors_upper_and_lower_faces_from_the_field_in_its_middle_eV": [0.88, 0.49], "k_mesh": [6, 4, 1], "largest_force_eV_per_angstrom": 0.114, "relaxation_settled": true, "thickest_mixed_layer_angstrom": 0.0, "contact_atoms": 44, "contact_atoms_over_3.6_angstrom_from_the_semiconductors": 28, "structure_from_the_learned_potential": {"lattice_angstrom": [[5.325, 0.0, 0.0], [0.659, 7.264, 0.0], [-0.231, -0.193, 36.049]], "species": ["V", "V", "Rh", "Rh", "Rh", "Rh", "Rh", "Rh", "V", "V", "Rh", "V", "O", "O", "O", "O", "O", "Ga", "Ga", "Ga", "Ga", "O", "O", "O", "O", "O", "O", "Ga", "Ga", "Ga", "Ga", "O", "O", "O", "O", "O", "O", "Ga", "Ga", "Ga", "Ga", "O", "O", "O", "O", "O", "O", "Ga", "Ga", "Ga", "Ga", "O", "O", "O", "O", "O", "O", "Ga", "Ga", "Ga", "Ga", "O", "O", "O", "O", "O", "O", "Ga", "Ga", "Ga", "Ga", "O", "O", "O", "O", "O", "O", "Ga", "Ga", "Ga", "Ga", "O", "O", "O", "O", "O", "O", "Ga", "Ga", "Ga", "Ga", "O", "O", "O", "O", "Rh", "Rh", "V", "V", "Rh", "Rh", "Rh", "Rh", "Rh", "Rh", "V", "V", "Rh", "Rh", "Rh", "Rh", "Rh", "Rh", "V", "V", "Rh", "Rh", "Rh", "Rh", "Rh", "Rh", "V", "V", "Rh", "Rh", "Rh", "Rh"], "cartesian_positions_angstrom": [[2.91, 0.166, -14.063], [3.193, 3.905, -13.999], [0.212, 0.134, -13.939], [0.596, 3.887, -13.9], [4.349, 2.052, -12.788], [1.748, 1.918, -12.714], [4.607, 5.733, -12.565], [1.97, 5.546, -12.378], [0.102, 0.351, -11.349], [0.412, 3.646, -11.303], [3.352, 3.717, -11.056], [2.983, 0.544, -11.079], [2.256, 6.682, -10.461], [0.347, 1.956, -10.196], [5.074, 6.918, -9.739], [2.995, 1.887, -9.701], [1.177, 4.296, -9.603], [4.483, 4.552, -8.893], [1.635, 6.149, -8.747], [1.462, 2.538, -8.723], [4.406, 1.18, -8.593], [0.927, 0.692, -7.969], [4.835, 2.937, -7.887], [3.155, 5.447, -7.841], [0.468, 5.445, -7.348], [2.155, 2.938, -7.013], [3.544, 0.706, -6.975], [4.36, 6.194, -6.265], [1.94, 4.696, -6.25], [1.653, 1.039, -6.214], [4.029, 2.609, -6.171], [3.868, 4.377, -5.501], [2.432, 6.525, -5.518], [5.509, 1.816, -5.26], [2.832, 1.824, -4.734], [1.194, 4.34, -4.533], [5.116, 6.554, -4.531], [1.357, 2.582, -3.738], [4.298, 1.05, -3.738], [4.627, 4.682, -3.738], [1.687, 6.214, -3.738], [0.873, 0.713, -2.982], [4.781, 2.919, -2.982], [3.157, 5.448, -2.76], [5.819, 5.448, -2.225], [3.536, 0.713, -2.003], [2.119, 2.919, -2.003], [4.349, 6.214, -1.246], [1.965, 4.682, -1.246], [1.635, 1.05, -1.246], [4.019, 2.582, -1.246], [3.865, 4.345, -0.489], [2.449, 6.551, -0.489], [5.49, 1.816, -0.267], [2.827, 1.816, 0.267], [1.203, 4.345, 0.489], [5.111, 6.551, 0.489], [1.357, 2.582, 1.246], [4.298, 1.05, 1.246], [4.627, 4.682, 1.246], [1.687, 6.214, 1.246], [0.873, 0.713, 2.003], [4.781, 2.919, 2.003], [3.157, 5.448, 2.225], [0.494, 5.448, 2.76], [3.536, 0.713, 2.982], [2.119, 2.919, 2.982], [4.349, 6.214, 3.738], [1.965, 4.682, 3.738], [1.635, 1.05, 3.738], [4.019, 2.582, 3.738], [3.859, 4.342, 4.53], [2.455, 6.554, 4.53], [5.49, 1.815, 4.728], [2.827, 1.816, 5.248], [1.219, 4.377, 5.505], [5.094, 6.519, 5.506], [1.351, 2.602, 6.183], [4.302, 1.031, 6.186], [1.717, 6.192, 6.266], [4.594, 4.704, 6.266], [0.855, 0.694, 6.985], [4.797, 2.938, 6.986], [3.156, 5.448, 7.385], [5.819, 5.447, 7.828], [3.519, 0.708, 7.906], [2.132, 2.924, 7.904], [4.04, 2.475, 8.665], [1.613, 1.159, 8.664], [4.41, 6.276, 8.823], [1.9, 4.615, 8.824], [3.767, 4.171, 9.651], [2.542, 6.734, 9.652], [5.489, 1.817, 9.671], [2.828, 1.817, 10.174], [0.563, 3.673, 10.924], [5.753, 7.217, 10.919], [2.77, 0.124, 11.229], [2.889, 3.509, 11.235], [1.805, 5.54, 12.448], [4.506, 5.363, 12.446], [4.226, 1.821, 12.589], [1.427, 1.797, 12.589], [2.962, 3.644, 13.806], [3.351, 7.248, 13.821], [5.949, 7.22, 13.915], [0.372, 3.677, 13.888], [4.155, 1.862, 15.239], [1.492, 1.781, 15.235], [4.476, 5.421, 15.223], [1.838, 5.45, 15.225], [5.681, 3.636, 16.602], [5.959, 7.256, 16.576], [2.975, 3.626, 16.631], [3.348, 7.275, 16.594], [1.493, 1.786, 17.949], [4.16, 1.812, 17.947], [1.823, 5.467, 17.961], [4.479, 5.447, 17.951], [2.984, 3.625, 19.307], [3.328, 7.263, 19.35], [5.66, 3.628, 19.28], [5.99, 7.279, 19.32], [4.172, 1.807, 20.659], [1.486, 1.858, 20.669], [4.482, 5.401, 20.686], [1.817, 5.447, 20.683]]}, "structure_relaxed_in_r2scan": {"lattice_angstrom": [[5.325, 0.0, 0.0], [0.659, 7.264, 0.0], [-0.287, -0.24, 36.042]], "species": ["V", "V", "Rh", "Rh", "Rh", "Rh", "Rh", "Rh", "V", "V", "Rh", "V", "O", "O", "O", "O", "O", "Ga", "Ga", "Ga", "Ga", "O", "O", "O", "O", "O", "O", "Ga", "Ga", "Ga", "Ga", "O", "O", "O", "O", "O", "O", "Ga", "Ga", "Ga", "Ga", "O", "O", "O", "O", "O", "O", "Ga", "Ga", "Ga", "Ga", "O", "O", "O", "O", "O", "O", "Ga", "Ga", "Ga", "Ga", "O", "O", "O", "O", "O", "O", "Ga", "Ga", "Ga", "Ga", "O", "O", "O", "O", "O", "O", "Ga", "Ga", "Ga", "Ga", "O", "O", "O", "O", "O", "O", "Ga", "Ga", "Ga", "Ga", "O", "O", "O", "O", "Rh", "Rh", "V", "V", "Rh", "Rh", "Rh", "Rh", "Rh", "Rh", "V", "V", "Rh", "Rh", "Rh", "Rh", "Rh", "Rh", "V", "V", "Rh", "Rh", "Rh", "Rh", "Rh", "Rh", "V", "V", "Rh", "Rh", "Rh", "Rh"], "cartesian_positions_angstrom": [[2.962, 0.199, -14.158], [3.214, 3.948, -13.899], [0.238, 0.132, -13.899], [0.655, 3.918, -13.868], [4.447, 2.086, -12.744], [1.837, 1.926, -12.716], [4.614, 5.76, -12.566], [1.967, 5.564, -12.313], [0.149, 0.374, -11.314], [0.414, 3.649, -11.289], [3.324, 3.676, -11.028], [2.935, 0.446, -11.14], [2.262, 6.648, -10.403], [0.294, 1.96, -10.172], [5.133, 6.892, -9.686], [2.956, 1.852, -9.725], [1.27, 4.238, -9.616], [4.39, 4.541, -8.912], [1.568, 6.142, -8.725], [1.448, 2.508, -8.711], [4.372, 1.19, -8.614], [0.91, 0.7, -7.939], [4.81, 2.94, -7.878], [3.122, 5.454, -7.79], [0.46, 5.43, -7.306], [2.144, 2.926, -6.988], [3.542, 0.71, -6.958], [4.349, 6.191, -6.271], [1.935, 4.693, -6.253], [1.649, 1.038, -6.212], [4.023, 2.605, -6.176], [3.862, 4.37, -5.476], [2.433, 6.533, -5.488], [5.503, 1.818, -5.237], [2.831, 1.823, -4.71], [1.196, 4.343, -4.513], [5.11, 6.55, -4.516], [1.357, 2.582, -3.738], [4.298, 1.05, -3.738], [4.627, 4.682, -3.738], [1.687, 6.214, -3.738], [0.873, 0.713, -2.982], [4.781, 2.919, -2.982], [3.157, 5.448, -2.76], [5.819, 5.448, -2.225], [3.536, 0.713, -2.003], [2.119, 2.919, -2.003], [4.349, 6.214, -1.246], [1.965, 4.682, -1.246], [1.635, 1.05, -1.246], [4.019, 2.582, -1.246], [3.865, 4.345, -0.489], [2.449, 6.551, -0.489], [5.49, 1.816, -0.267], [2.827, 1.816, 0.267], [1.203, 4.345, 0.489], [5.111, 6.551, 0.489], [1.357, 2.582, 1.246], [4.298, 1.05, 1.246], [4.627, 4.682, 1.246], [1.687, 6.214, 1.246], [0.873, 0.713, 2.003], [4.781, 2.919, 2.003], [3.157, 5.448, 2.225], [0.494, 5.448, 2.76], [3.536, 0.713, 2.982], [2.119, 2.919, 2.982], [4.349, 6.214, 3.738], [1.965, 4.682, 3.738], [1.635, 1.05, 3.738], [4.019, 2.582, 3.738], [3.864, 4.346, 4.514], [2.454, 6.551, 4.516], [5.491, 1.818, 4.702], [2.829, 1.817, 5.226], [1.222, 4.377, 5.482], [5.098, 6.522, 5.482], [1.353, 2.61, 6.179], [4.31, 1.026, 6.177], [1.734, 6.18, 6.284], [4.593, 4.717, 6.276], [0.861, 0.701, 6.954], [4.802, 2.937, 6.953], [3.169, 5.452, 7.371], [5.831, 5.448, 7.794], [3.524, 0.715, 7.878], [2.137, 2.933, 7.881], [4.034, 2.48, 8.636], [1.63, 1.169, 8.633], [4.453, 6.291, 8.845], [1.865, 4.606, 8.872], [3.82, 4.144, 9.645], [2.503, 6.764, 9.636], [5.497, 1.826, 9.652], [2.836, 1.824, 10.142], [0.494, 3.599, 10.917], [5.806, 7.275, 10.872], [2.801, 0.14, 11.184], [2.87, 3.496, 11.22], [1.77, 5.549, 12.428], [4.472, 5.388, 12.372], [4.243, 1.784, 12.597], [1.446, 1.774, 12.567], [2.978, 3.645, 13.756], [3.341, 7.226, 13.833], [5.901, 7.173, 13.947], [0.447, 3.739, 13.749], [4.109, 1.849, 15.24], [1.435, 1.784, 15.182], [4.476, 5.377, 15.216], [1.86, 5.406, 15.253], [5.678, 3.611, 16.618], [5.95, 7.238, 16.549], [2.926, 3.589, 16.684], [3.396, 7.299, 16.484], [1.486, 1.732, 17.937], [4.174, 1.786, 17.962], [1.787, 5.461, 17.978], [4.423, 5.425, 17.923], [2.948, 3.587, 19.301], [3.346, 7.258, 19.359], [5.697, 3.639, 19.184], [5.94, 7.251, 19.384], [4.128, 1.805, 20.71], [1.425, 1.826, 20.668], [4.492, 5.346, 20.66], [1.828, 5.434, 20.693]]}}], "notes_on_the_results": {"notes": ["the search could add or remove atoms at the chemical potentials given, as if from a reservoir, and the interface energy includes what that gained; had the two crystals been their only source, with pure elements left over, the same cells would give 2.57 J/m², or less if those elements reacted in turn"]}, "run_times": ["structure search with the learned potential PET-MAD (127 atoms): 993 s on 16 vCPUs (AMD EPYC).", "r²SCAN relaxation in our DFT code (127 atoms): 298 s on 16 vCPUs (AMD EPYC).", "r²SCAN single point in our DFT code (127 atoms): 424 s on 16 vCPUs (AMD EPYC)."]}